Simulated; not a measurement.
{"formula": "Cd3MnSe4", "space_group": "P-43m", "property": "relaxed structure and formation energy", "method": {"name": "r²SCAN+rVV10", "program": "dft"}, "notes": ["A learned potential took the relaxation's first steps, and DFT finished it. No distortion of lower symmetry was looked for, except any that an order of spins or orbitals brings, so the crystal may be unstable against one.", "The hull is built from a list of measured and predicted phases of these elements, in the same method. Most of those were relaxed by a learned potential and then loosely by DFT, which in a few left the potential's cell as it was.", "In our tests the cohesive energies of 22 transition metals missed by 0.4 eV per atom on average, and a compound carries its elements' errors in proportion.", "The formation energy is relative to hcp Cd, antiferromagnetic δ-Mn (lower in r²SCAN+rVV10 than its usual form) and trigonal Se.", "Its gap is called direct or indirect in the zone of the magnetic cell, which is twice as large as the crystal's primitive cell and folds its bands.", "Without a U, the gap in r²SCAN+rVV10 of a compound with moments on an open d shell can be several times too narrow.", "r²SCAN+rVV10 can choose the wrong magnetic order, or give one to a crystal that really has none."], "caution": "Some of these results are doubtful; see the notes after them.", "structure": {"cell": {"a": 6.036}, "sites": [["Cd", "3c", 0, 0.5, 0.5], ["Mn", "1a", 0, 0, 0], ["Se", "4e", 0.2424, 0.2424, 0.2424]], "relaxed_in": "r²SCAN+rVV10", "before_relaxation": {"source": "a calculated one, made by putting other elements into a structure from the Materials Project or the Crystallography Open Database and relaxing it with the learned potential PET-OMat", "space_group": "P-43m", "cell": {"a": 6.126}, "sites": [["Cd", "3c", 0, 0.5, 0.5], ["Mn", "1a", 0, 0, 0], ["Se", "4e", 0.2406, 0.2406, 0.2406]]}}, "values": {"formation_energy_eV_per_atom": -0.765, "energy_above_hull_meV_per_atom": 12, "cohesive_energy_eV_per_atom": 3.05, "band_gap_eV": 1.23, "gap_is_direct": true, "least_direct_gap_eV": 1.23, "density_g_per_cm3": 5.35, "volume_Å3_per_atom": 27.48, "magnetic_order": "antiferromagnetic", "kind_of_order_is_decided_in_this_method": true, "net_moment_μB_per_formula_unit": 0.0, "dimensions_of_bonding": 3, "is_polar": false, "nearest_neighbours_Å": {"Mn–Se": 2.53, "Cd–Se": 2.64}, "neighbours": {"Cd": "4 Se at 2.64 Å [CdSe₄ tetrahedron]", "Mn": "4 Se at 2.53 Å [MnSe₄ tetrahedron]", "Se": "1 Mn at 2.53 Å and 3 Cd at 2.64 Å"}, "lowest_mixture_of_other_formulas": [{"formula": "CdSe", "space_group": "P6_3mc", "share_of_atoms": 0.75, "formation_energy_eV_per_atom": -0.726, "structure_is_from": "the Materials Project"}, {"formula": "MnSe", "space_group": "P6_3/mmc", "share_of_atoms": 0.25, "formation_energy_eV_per_atom": -0.93, "structure_is_from": "the Materials Project"}], "energy_above_that_mixture_meV_per_atom": 12}, "notes_on_the_results": {"notes": ["Through its 4 Se, Cd shares corners with 8 Cd (Cd–Se–Cd 108°) and 4 Mn. Through its 4 Se, Mn shares corners with 12 Cd.", "Another structure of this formula, one from Alexandria in space group Pmn2_1, lies 1 meV per atom below the crystal, which counts as a tie, and has nearly the same volume."], "on_the_method": {"known_error": "On compounds with a large volume per atom in our tests, it missed measured formation enthalpies by 0.06 eV per atom and volumes by 1.7% on average. Its competing phases and elements may have used any of our builds. Put on one zero, their energies agreed within 0.13 meV per atom in nine of ten, but about one magnetic run in fifty ended in another state."}}, "run_times": {"relaxation_and_ground_state": ["r²SCAN+rVV10 single point, 7 runs (spin-polarised): from 12 s (8 atoms, 5×5×5 k-mesh, light settings) to 28 s (16 atoms, 54 k-points, light settings) on 4 vCPUs (Intel Xeon), summing to 2.1 min.", "r²SCAN+rVV10 single point, 2 runs (16 atoms, spin-polarised): 9 s (128 k-points) and 13 s (64 k-points, light settings) on 16 vCPUs.", "r²SCAN+rVV10 relaxation (8 atoms, 5×5×5 k-mesh, spin-polarised, 5 steps): 8 s on 16 vCPUs (Intel Xeon).", "r²SCAN+rVV10 single point with band energies, 2 runs (16 atoms, 128 k-points, spin-polarised): 11 s (bands at 4 k-points) and 14 s (bands at 24 k-points) on 16 vCPUs (AMD EPYC).", "Together these used 23 vCPU-minutes."]}}